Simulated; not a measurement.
{"formula": "SrLaNpO6", "space_group": "P-31c", "property": "refractive index and optical absorption", "method": {"name": "r²SCAN with spin–orbit coupling, by independent particles, with the shift that would give HSE06's gap without the coupling, and without excitons, local fields or phonons", "program": "dft", "known_error": "In our tests it missed 15 measured gaps of compounds of Tl, Pb or Bi by 0.4 eV on average, mostly too low, and eight refractive indices were 4% too high."}, "notes": ["Each transition is smeared by 0.1 eV, which limits how well an onset is placed.", "The remaining notes are on the crystal's structure and ground state.", "Where empty 5f levels set the gap, that in r²SCAN can be far narrower than a hybrid functional's, and we haven't tested it against measurement.", "With spin–orbit coupling a gap in r²SCAN is usually too narrow, so it needn't be nearer the real one than the gap without."], "structure": {"cell": {"a": 6.005, "c": 9.412}, "sites": [["Sr", "2c", "1/3", "2/3", 0.25], ["La", "2b", 0, 0, 0], ["Np", "2d", "2/3", "1/3", 0.25], ["O", "12i", 0.0578, 0.3786, 0.6333]], "relaxed_in": "r²SCAN", "starting_structure": "a calculated one from the Alexandria database"}, "values": {"refractive_index_at_long_wavelengths": 2.05, "electronic_permittivity": 4.22, "refractive_index_at_589_nm": 2.13, "refractive_index_at_589_nm_by_polarisation": {"across c": 2.17, "along c": 2.07}, "birefringence_at_long_wavelengths": 0.094, "birefringence_at_589_nm": 0.101, "abbe_number": 15, "onset_of_direct_absorption_at_1_per_μm_eV": 2.78, "onset_above_band_gap_eV": 0.04, "onset_of_direct_absorption_at_10_per_μm_eV": 4.18, "direct_absorption_at_589_nm_per_μm": 0, "efficiency_of_an_ideal_solar_cell_0.5_μm_thick_by_direct_absorption_percent": 6.5}, "ground_state": {"method": "r²SCAN", "program": "dft", "energy_above_hull_meV_per_atom": 129, "magnetic_order": "none"}, "notes_on_the_results": {"notes": ["Every transition is moved up by 1.67 eV, which without the coupling would make the least direct gap 3.01 eV, as in HSE06. The coupling narrows r²SCAN's least direct gap by 0.25 eV, to 1.10 eV, which the shift makes 2.76 eV. It narrows r²SCAN's band gap by 0.25 eV, and the same change turns the 3.00 eV in HSE06 into 2.74 eV.", "The polarisations' onsets lie close together: their spread, from where one reaches 1 per μm to where all do, is 0.03 eV.", "Up to 10 eV, the mean ε₂, smoothed by 0.1 eV, has 5 peaks, of which the lowest in energy and the most prominent are 0.81 at 3.6 eV, 5.3 at 4.8 eV, 3.2 at 6.3 eV and 6.7 at 7.5 eV.", "Sunlight (AM1.5G) offers 3.6 mA/cm² above the band gap of 2.74 eV, of which a film 500 nm thick on a mirror, with no reflection at its front, absorbs 2.9. With only the radiative loss of a perfect absorber with that gap, a film's efficiency would be 6.5%. That is as uncertain as the absorption near the edge.", "Without the coupling, by the same functional and shift, absorption would reach 1 per μm at 3.40 eV, which is 0.40 eV above its band gap of 3.00 eV; the index at 589 nm would be 2.13; the Abbe number would be 18.5; a film's efficiency would be 1.9%.", "With an empty 5f shell, the real absorption can begin far under HSE06's gap. UO₃'s begins about 1 eV under it (Wei et al., Chem. Sci. 16, 6744, 2025), and uranyl salts absorb from 2.5 eV (Skrodzki et al., Sci. Rep. 8, 11629, 2018), though our HSE06 gives UO₂F₂ a gap of 5.0 eV. The shift exceeds the unshifted direct gap with the coupling, so the strength of the absorption near the edge is uncertain. r²SCAN misplaces the f levels of La and Np, so the transitions from or to them are unreliable."]}, "run_times": {"this_property": ["r²SCAN single point (18 atoms, 48 k-points): 9 s on 4 vCPUs (AMD EPYC).", "HSE06 single point with band energies (18 atoms, 75 k-points, bands at 4 k-points): 2.8 min on 16 vCPUs (Intel Xeon).", "r²SCAN+SOC single point with band energies (18 atoms, 48 k-points, with a search for the band edges over many further k-points): 4.8 min on 16 vCPUs (Intel Xeon).", "r²SCAN+SOC single point with independent-particle optics (18 atoms, 48 k-points, 3,072-point k-mesh for the optics, 238 empty bands): 59 min on 32 vCPUs (Intel Xeon).", "r²SCAN single point with independent-particle optics (18 atoms, 48 k-points, 3,072-point k-mesh for the optics, 119 empty bands): 6.3 min on 16 vCPUs (Intel Xeon).", "r²SCAN single point with independent-particle optics (18 atoms, 75 k-points, 119 empty bands, k·p interpolation between the k-points): 13 min on 4 vCPUs (Intel Xeon).", "Together these used 36 vCPU-hours."]}}